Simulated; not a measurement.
{"formula": "Pd2TiIn", "space_group": "Fm-3m", "property": "a structure, formation energy and energy above competing phases from up to four learned potentials", "method": {"name": "a look by learned potentials, starting from the crystal as relaxed in r²SCAN", "program": "UPET 0.3.1; MACE 0.3.16; ASE 3.30", "run_in": "the learned potential PET-MAD", "as_run": ["Learned potentials relaxed the crystal again, with its symmetry kept, so the structure and all values here come from their relaxations and not from DFT's. They give no moments and no gap. This is PET-MAD's structure."], "in_general": "Up to four learned potentials, and not DFT, relax the crystal, its elements and its likeliest competing phases: PET-MAD 1.6 and PET-OMATPES, which learned r²SCAN, and PET-OMat and MACE-MPA-0, which learned PBE. The first that suits it gives the values. None has dispersion or tells magnetic orders apart. For nine in ten dense, nonmagnetic crystals, volume was within 1% of r²SCAN's, and energy above competing phases within 25 meV per atom. ASE relaxes each structure, and our own scripts compare their energies. A gas is taken as a solid, with a fixed correction to r²SCAN's gas in the potentials that learned that functional."}, "notes": ["potential | learned from | space group | volume (Å³ per atom) | formation energy (eV per atom) | height above the lowest mixture (meV per atom) | height above the formula's lowest other listed structure (meV per atom)", "Fixed settings of the potentials' relaxations of a crystal and its competing phases, unless a run says otherwise: BFGS moves the atoms and the cell together, in steps of up to 0.15 Å, until the forces are under 0.003 eV/Å or ten energies in a row lie within 0.04 meV per atom. It stops after 300 steps, or fewer in a cell of over 20 atoms, and has then settled only if its energy moved by under 2 meV per atom in the last fifth of those steps."], "structure": {"cell": {"a": 6.401}, "sites": [["Pd", "8c", 0.25, 0.25, 0.25], ["Ti", "4a", 0, 0, 0], ["In", "4b", 0.5, 0.5, 0.5]], "relaxed_in": "r²SCAN", "starting_structure": "a calculated one from the Materials Cloud three-dimensional crystals database, as copied in the data set Massive Atomic Diversity"}, "values": {"volume_in_a_learned_potential_at_its_own_relaxed_structure_in_Å³_per_atom": 16.41, "formation_energy_in_a_learned_potential_at_its_own_relaxed_structures_in_eV_per_atom": -0.612, "energy_above_competing_phases_in_a_learned_potential_at_its_own_relaxed_structures_in_meV_per_atom": -14}, "notes_on_the_results": {"notes": ["Learned potentials relaxed the crystal again, with its symmetry kept, so the structure and all values here come from their relaxations and not from DFT's. They give no moments and no gap. This is PET-MAD's structure.", "Relaxed Pd₂TiIn: space group Fm-3m, 4 atoms in the primitive cell, 16.41 Å³ per atom, 9.50 g/cm³", "{\"group\": \"Fm-3m\", \"cell\": {\"a\": 6.404}, \"sites\": [[\"Pd\", \"8c\", 0.25, 0.25, 0.25], [\"Ti\", \"4a\", 0, 0, 0], [\"In\", \"4b\", 0.5, 0.5, 0.5]]}", "Neighbours: Pd has 4 In at 2.77 Å, 4 Ti at 2.77 Å and 6 Pd at 3.20 Å. Ti has 8 Pd at 2.77 Å and 6 In at 3.20 Å. In has 8 Pd at 2.77 Å and 6 Ti at 3.20 Å.", "PET-MAD | r²SCAN | Fm-3m | 16.41 | −0.612 | −14 | −14", "PET-OMATPES | r²SCAN | Fm-3m | 16.46 | −0.619 | −23 | −21", "PET-OMat | PBE | Fm-3m | 16.82 | −0.573 | −22 | −15", "MACE-MPA-0 | PBE | Fm-3m | 16.88 | −0.583 | −30 | −18", "Each potential's energies are on its own scale. It relaxed the elements too, and the listed phases that were likeliest to compete: 16 compounds of other formulas and one other structure of this formula. In PET-MAD the energy above these competing phases is −14 meV per atom, which is the height above the mixture.", "In PET-MAD, the lowest mixture is 60% TiPd₃In₂ (from Alexandria, space group Cmmm), 25% Ti₂Pd₂In (structure by analogy, space group P4_2/mnm) and 15% TiPd₂ (from the Materials Project, space group I4/mmm), by atoms. In PET-OMATPES, it is 62% TiPd₃In₂ (from Alexandria, space group Cmmm), 21% Ti₂Pd₂In (structure by analogy, space group P4_2/mnm) and 17% Ti₃Pd₅ (structure by analogy, space group Ibam), by atoms. In PET-OMat, it is 62% TiPd₃In₂ (from Alexandria, space group Cmmm), 21% Ti₂Pd₂In (structure by analogy, space group P4/mbm) and 17% Ti₃Pd₅ (from the Materials Project, space group P4/mmm), by atoms. In MACE-MPA-0, it is 60% TiPd₃In₂ (from Alexandria, space group Cmmm), 25% Ti₂Pd₂In (structure by analogy, space group P4_2/mnm) and 15% TiPd₂ (from the Materials Project, space group Immm), by atoms. In each potential, the formula's lowest other listed structure is Pd₂TiIn (from the Materials Project, space group P4/mmm).", "Relaxing the crystal took 2 steps in PET-MAD, 2 steps in PET-OMATPES (from PET-MAD's result), 3 steps in PET-OMat and 3 steps in MACE-MPA-0."]}, "run_times": {"this_calculation": ["The learned potentials MACE-MPA-0, PET-MAD, PET-OMat and PET-OMATPES, relaxation in each, 23 runs: from 11 s (4 atoms) to 41 s (2 atoms) on 4 vCPUs, summing to 8.3 min."]}}